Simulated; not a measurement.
{"formula": "Se2S", "space_group": "P2_1", "property": "Pockels effect", "method": {"name": "r²SCAN perturbation theory for χ⁽²⁾, the Raman tensors and the Born charges, and r²SCAN+rVV10 finite displacements for the vibrations at Γ, in a clamped cell at 0 K and at low optical frequency", "program": "The DFT code, with our own scripts for combining those by Veithen, Gonze and Ghosez's formula", "known_error": "In our tests on ten bulk crystals with gaps over 1.5 eV in r²SCAN, a main entry was typically 16% from the measured one and 0.6 to 1.3 times it, but three or four times off against films of AlN and GaN, and other entries were rougher."}, "notes": ["r is in Voigt's notation, with x, y and z along a, b and c. Symmetry gives the entries that aren't listed, and all change sign in the inverted crystal.", "Each largest value is over all polarisations of the light and directions of the field. The field's sense, which isn't given, is the one that makes r positive, and its parts' signs follow that.", "A field E changes the refractive index n by −n³rE/2.", "The electrons' and the ions' parts are given for the six largest entries only.", "The remaining notes are on the crystal's structure and ground state.", "The gap in r²SCAN+rVV10 is typically 20 to 30% too narrow, by our tests."], "caution": "The crystal's structure or ground state is in some doubt; see the notes after the results.", "structure": {"cell": {"a": 4.089, "b": 8.247, "c": 4.764, "beta": 89.32}, "sites": [["Se", "2a", -0.0172, 0, 0.4269], ["Se", "2a", 0.3748, 0.6044, 0.2187], ["S", "2a", -0.0367, 0.197, 0.1092]], "relaxed_in": "r²SCAN+rVV10", "starting_structure": "a calculated one from the Alexandria database"}, "values": {"largest_r_pm_per_V": 7.11, "largest_n3r_pm_per_V": 99.3, "largest_n3r_over_the_permittivity_along_the_field_pm_per_V": 14.5, "of_the_largest_r": {"light_polarised": "along b", "field": "along b", "electrons_part_pm_per_V": 3.33, "ions_part_pm_per_V": 3.78, "clamped_permittivity_along_the_field": 5.76, "vibrations_that_give_most": [{"frequency_cm-1": 29, "part_pm_per_V": 1.98, "kinetic_energy": "82% on Se and 18% on S"}, {"frequency_cm-1": 36, "part_pm_per_V": 0.5, "kinetic_energy": "84% on Se and 16% on S"}, {"frequency_cm-1": 328, "part_pm_per_V": 0.44, "kinetic_energy": "76% on S and 24% on Se"}]}, "of_the_largest_n3r": {"light_polarised": "at θ = 55° from z and φ = 52° from x", "field": "at θ = 51° from z and φ = 63° from x", "refractive_index": 2.613, "r_pm_per_V": 5.57, "electrons_part_pm_per_V": 3.75, "ions_part_pm_per_V": 1.81, "vibrations_that_give_most": [{"frequency_cm-1": 98, "part_pm_per_V": 0.43, "kinetic_energy": "80% on Se and 20% on S"}, {"frequency_cm-1": 329, "part_pm_per_V": 0.42, "kinetic_energy": "75% on S and 25% on Se"}]}, "of_the_largest_n3r_over_the_permittivity": {"light_polarised": "at θ = 62° from z and φ = 69° from x", "field": "at θ = 81° from z and φ = 79° from x", "refractive_index": 2.441, "r_pm_per_V": 5.98, "electrons_part_pm_per_V": 3.34, "ions_part_pm_per_V": 2.64, "clamped_permittivity_along_the_field": 6.02, "vibrations_that_give_most": [{"frequency_cm-1": 29, "part_pm_per_V": 1.12, "kinetic_energy": "82% on Se and 18% on S"}, {"frequency_cm-1": 36, "part_pm_per_V": 0.41, "kinetic_energy": "84% on Se and 16% on S"}]}, "r_pm_per_V": {"r22": 7.11, "r63": 4.41, "r41": 1.98, "r52": 1.63, "r43": 0.92, "r61": 0.78, "r32": -0.19, "r12": -0.03}, "electrons_parts_pm_per_V": {"r22": 3.33, "r63": 3.3, "r41": 2.08, "r52": 1.54, "r43": 0.2, "r61": 0.56}, "ions_parts_pm_per_V": {"r22": 3.78, "r63": 1.12, "r41": -0.1, "r52": 0.09, "r43": 0.71, "r61": 0.21}, "refractive_indices_for_light_polarised": {"along b": 2.256, "at θ = 85° from z and φ = 180° from x": 2.617, "at θ = 5° from z and φ = 0° from x": 3.295}}, "ground_state": {"method": "r²SCAN+rVV10", "program": "dft", "energy_above_hull_meV_per_atom": 41, "magnetic_order": "none"}, "notes_on_the_results": {"notes": ["The electrons' response keeps r²SCAN's own gap, which is about 1.6 eV on its k-mesh, though a mesh can miss the band edges. The cell is clamped, as above its acoustic resonances, so the part that a piezoelectric strain adds is left out.", "An assumed error of 0.06 eV/Å² in the force constants could change the largest r by about 0.74 pm/V.", "The remaining notes are on the crystal's structure and ground state.", "Another structure of this formula, one built by analogy with a form of TeSe₂, in space group C2, lies 6 meV per atom below the crystal."]}, "run_times": {"this_property": ["r²SCAN DFPT Raman tensors and χ⁽²⁾ with their ground state (6 atoms, 90 k-points, 224-point k-mesh for the density and further k-points of its own for the field's response): 1.8 min on 16 vCPUs (AMD EPYC).", "r²SCAN+rVV10 finite-difference Γ-point phonons with their ground state (6 atoms, 108 k-points): 54 s on 16 vCPUs (AMD EPYC).", "r²SCAN DFPT permittivity and Born charges with their ground state (6 atoms, 108 k-points, further k-points of its own for the field's response): 41 s on 16 vCPUs (AMD EPYC).", "Together these used 54 vCPU-minutes."]}}